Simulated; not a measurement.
{"formula": "K2UTe2Se", "space_group": "C2/m", "property": "orbital make-up of the electronic states", "method": {"name": "r²SCAN+rVV10, with Löwdin's projections of the states", "program": "our DFT code", "known_error": "In our tests on 61 crystals, our DFT code and VASP agreed within 0.05 eV on a centre and 1 point on a share nine times in ten, but another choice of orbitals often changes a share by 10 to 60% of itself, and typically moves a centre by 0.1 eV, or by 0.3 for an early metal's d and 0.7 for a metal's p."}, "notes": ["Our DFT code projects the states on free atoms' orbitals, made orthogonal by Löwdin's method, and our own script averages over energy, so counts and shares are approximate.", "A shell's centre is the mean energy of the middle 80% of its filled states, over all its element's atoms, and its marks are the means around their 10% and 90% points. Its count includes its share of the bonds, so a formally empty shell has one too.", "In reality the 5f states of U are much changed by spin–orbit coupling and by correlation, which are left out, so their figures are only a rough guide.", "Densities of states are of both spins, and are converged to about 5%, except beside narrow peaks and in dips. Those at the Fermi level are averaged over about 0.1 eV, so beside a steep edge they take in its tail.", "The empty d shell of K isn't projected on, though those of Ca, Sr and Ba are. So the other atoms' figures take in part of that weight, and can read up to about a fifth higher than they would beside one of those three.", "The rest of the states lies in shells that aren't named, such as most elements' outer s, or in no orbital, as between the atoms. Most metals' empty p shells aren't projected on, so their neighbours' counts and shares take in part of that weight.", "The d shell of U is wide enough to take in part of the neighbours' states, so its weight in the filled states and at the Fermi level can be too high.", "These states are calculated without spin–orbit coupling, which would split Se 4p and Te 5p.", "The remaining notes are on the crystal's structure and ground state.", "A partly filled 5f shell has several states in r²SCAN, and a calculation can end in one that is up to 0.1 eV per atom above the lowest, with another gap and another ranking of the magnetic orders. In our tests, r²SCAN's volumes for metals with moments on uranium ran from 4% too small to 7% too large.", "DFT can miss strong correlation in the 5f bands of uranium, so the real states at the Fermi level may be quite different.", "The ground state's two gaps alone don't show whether spin–orbit coupling has inverted the bands.", "r²SCAN+rVV10 can give a metal moments that are too large, or that the real one lacks, and can choose the wrong order."], "caution": "The crystal's structure or ground state is in some doubt; see the notes after the results.", "structure": {"cell": {"a": 7.893, "b": 13.492, "c": 8.248, "beta": 108.22}, "sites": [["K", "2a", 0, 0, 0], ["K", "2d", 0, 0.5, 0.5], ["K", "4g", 0, 0.3571, 0], ["U", "4h", 0, 0.1588, 0.5], ["Te", "8j", 0.2436, 0.185, 0.2755], ["Se", "4i", 0.1953, 0, 0.7019]], "relaxed_in": "r²SCAN+rVV10", "starting_structure": "a calculated one, made by putting other elements into a structure from the Materials Project or the Crystallography Open Database and relaxing it with the learned potential PET-OMat"}, "values": {"filled_shells": {"K 3p": {"electrons_per_atom": 6.0, "centre_eV": -14.15, "lower_mark_eV": -14.4, "upper_mark_eV": -13.8}, "U 6d": {"electrons_per_atom": 2.4, "centre_eV": null, "lower_mark_eV": null, "upper_mark_eV": -1.7}, "U 5f": {"electrons_per_atom": 2.9, "centre_eV": -0.82, "lower_mark_eV": -2.0, "upper_mark_eV": -0.2}, "Te 5s": {"electrons_per_atom": 1.7, "centre_eV": -10.39, "lower_mark_eV": -10.7, "upper_mark_eV": -10.0}, "Te 5p": {"electrons_per_atom": 4.7, "centre_eV": -1.93, "lower_mark_eV": -3.1, "upper_mark_eV": -1.2}, "Se 4p": {"electrons_per_atom": 4.7, "centre_eV": -2.55, "lower_mark_eV": -3.5, "upper_mark_eV": -1.6}}, "states_at_the_fermi_level_per_eV_per_atom": 0.17, "mean_states_per_eV_per_atom_in_ranges_from_the_fermi_level": {"−1.5 to 0 eV": 0.67, "−0.3 to 0 eV": 0.47, "0 to 0.3 eV": 0.19, "0 to 1.5 eV": 0.5}, "shares_at_the_fermi_level_percent": {"U 5f": 79, "Te 5p": 11, "U 6d": 5, "Se 4p": 3, "Te 5s": 1, "the rest": 3}, "states_at_the_fermi_level_per_eV_per_atom_of_its_element": {"U 6d": 0.052, "U 5f": 0.79, "Te 5s": 0.003, "Te 5p": 0.053, "Se 4p": 0.026}}, "ground_state": {"method": "r²SCAN+rVV10", "program": "our DFT code", "energy_above_hull_meV_per_atom": 1, "magnetic_order": "ferromagnetic", "kind_of_order_is_decided_in_this_method": false}, "notes_on_the_results": {"notes": ["Part of U 6d lies far down, among the s bands, which pull its lower mark down to −11.0 eV, and can pull its centre too, which comes out at −3.50 eV, so neither is given as a value.", "Energies are from the Fermi level, and states are counted down to −12 eV, or −17 for K 3p, U 6d, Te 5s, Te 5p and Se 4p. A shell may have gaps between its marks, so its centre is a mean and needn't be a level. Weight in a distant band can pull a mark far out, and the centre too.", "Within 1.5 eV of the Fermi level the density of states, per eV and atom and averaged over about 0.1 eV, is highest (1.62) at the upper end of that range. Within 1.5 eV of the Fermi level it is lowest (0.088) at −0.45 eV.", "The remaining notes are on the crystal's structure and ground state.", "The ground state's moments on uranium are the spins alone, without the orbital moments that spin–orbit coupling brings. The real moments on uranium, and their order, may be quite different, and in many such metals they vanish.", "The magnetic order is undecided, since an order that lay near or below parallel spins in rougher runs has no final run on this structure.", "The gap depends on the magnetic order: on the k-points of the final runs in r²SCAN+rVV10, an order with opposed spins at +18.7 meV per U has a gap of about 0.4 eV, where the given order has none.", "The ground state's bands, in r²SCAN+rVV10, touch or overlap only slightly, and that functional can close a real gap."]}, "run_times": {"this_property": ["Our DFT code, r²SCAN+rVV10 single point with density of states (24 atoms, 75 k-points, 405-point k-mesh for the density of states, spin-polarised): 36 min on 16 vCPUs (Intel Xeon)."]}}